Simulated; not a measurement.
{"material": "β-Al₀.₅Ga₁.₅O₃/β-Al₁.₂₅In₀.₅Ga₀.₂₅O₃ on β-Al₀.₂₅Ga₁.₇₅O₃(001)", "family": "junctions of β-Ga₂O₃'s alloys", "design": {"substrate": "beta-Al0.25Ga1.75O3", "face": "001", "first": "beta-Al0.5Ga1.5O3", "second": "beta-Al1.25In0.5Ga0.25O3"}, "junction": "β-Al₀.₅Ga₁.₅O₃/β-Al₁.₂₅In₀.₅Ga₀.₂₅O₃ on β-Al₀.₂₅Ga₁.₇₅O₃(001)", "structure": "β-gallia", "substrate": "β-Al₀.₂₅Ga₁.₇₅O₃", "face": "(001)", "method": {"program": "dft", "version": "0.2.0 for most permittivities and relaxations of superlattices", "settings": "PAW at 520 eV. Each layer is relaxed in r²SCAN as a strained bulk crystal. Its band edges are those of a dielectric-dependent hybrid, which is PBE0 with its share of exact exchange set once to the inverse of the layer's electronic permittivity in r²SCAN. r²SCAN adds the shifts from a finer k-mesh and from spin–orbit coupling. The potentials at the atoms of an r²SCAN superlattice line up the two layers, whose middles are held while the interfaces relax, and the barriers are the mean of its two interfaces'."}, "check_against_measurements": {"summary": "The barrier for electrons was compared with 10 measured junctions of β-(Al,Ga)₂O₃ on β-Ga₂O₃ (Bhuiyan et al., 2020, 2021 and 2023; Wakabayashi et al., 2018), each a valence offset from photoemission plus measured gaps, with up to 52% Al, which was rounded to eighths. Its mean error was 0.07 eV in a value and 0.12 eV in a change between two junctions, but nine of the ten come from one laboratory and are uncertain by 0.15 to 0.2 eV, and four are on (100), which isn't offered here since its calculated value depends by up to 0.2 eV on where the alloy's cell is cut. The barrier for holes, on which the type of alignment rests, failed its check, and the face's effect, alloys with In or more Al, other substrates and the gaps are unchecked.", "properties": {"barrier for electrons": {"bar": "met", "least_change_taken_as_resolved": "0.2 eV"}}, "failed": {"barrier for holes": "an error in a change of 0.133 eV, against a bar of 0.06 and 0.125 for predicting no change"}}, "warnings": "An alloy is one small ordered cell, the interfaces are undoped, and the atoms don't vibrate. Whether a layer could be grown, or would relax its strain, separate or take another structure, is untested.", "definitions": "The barrier for electrons is the second layer's conduction edge less the first's, and that for holes is the first's valence edge less the second's. Of the four methods, the last is the result, and the only one that the check against measurements speaks of. The substrate only sets the lattice in the plane. Strain is positive under tension, against a lattice that in an alloy is interpolated linearly between calculated ones.", "barriers_from_the_first_layer_into_the_second_eV": {"r²SCAN": {"electrons": 0.081, "holes": -0.09}, "HSE06": {"electrons": 0.004, "holes": -0.079}, "dielectric-dependent hybrid": {"electrons": 0.065, "holes": 0.057}, "that hybrid with spin–orbit coupling": {"electrons": 0.066, "holes": 0.057}}, "calculated_alignment": "between straddling and staggered, as one barrier is under 0.1 eV", "layers": [{"material": "β-Al₀.₅Ga₁.₅O₃", "is_an_ordered_model_of_an_alloy": true, "strains_along_the_cell_vectors_in_the_plane_percent": [0.46, 0.53], "principal_strains_in_the_plane_percent": [0.46, 0.53], "strain_along_the_growth_percent": -0.32, "mean_bonds_A": {"Al–O": 1.946, "Ga–O": 1.994, "Ga–O in tetrahedra": 1.846}, "electronic_permittivity_r2scan": 3.56, "share_of_exact_exchange": 0.281, "orbitals_of_the_edges_r2scan": {"valence": {"O 2p": 0.984, "Ga 3d": 0.011}, "conduction": {"O 2s": 0.306, "O 2p": 0.045, "Al 3s": 0.076, "Ga 4s": 0.561, "Ga 4p": 0.011}}, "gap_eV": {"r²SCAN": 3.304, "HSE06": 4.433, "dielectric-dependent hybrid": 5.477, "that hybrid with spin–orbit coupling": 5.478}, "structure_before_relaxing_A": {"symbols": ["O", "O", "O", "O", "O", "O", "O", "O", "O", "O", "O", "O", "Al", "Ga", "Al", "Ga", "Ga", "Ga", "Ga", "Ga"], "cell": [[12.198, 0.0, 0.0], [0.0, 3.023, 0.0], [-1.376926, 0.0, 5.576421]], "positions": [[1.861208, 0.0, 0.613406], [7.960208, 1.5115, 0.613406], [5.696338, 0.0, 1.43314], [11.795338, 1.5115, 1.43314], [9.486029, 0.0, 2.436896], [3.387029, 1.5115, 2.436896], [1.335044, 0.0, 3.139525], [7.434044, 1.5115, 3.139525], [5.124736, 0.0, 4.143281], [-0.974264, 1.5115, 4.143281], [8.959865, 0.0, 4.963015], [2.860865, 1.5115, 4.963015], [7.618325, 0.0, 1.750996], [1.519325, 1.5115, 1.750996], [3.202748, 0.0, 3.825425], [9.301748, 1.5115, 3.825425], [10.81791, 0.0, 1.143166], [4.71891, 1.5115, 1.143166], [0.003163, 0.0, 4.433255], [6.102163, 1.5115, 4.433255]]}, "structure_after_relaxing_A": {"symbols": ["O", "O", "O", "O", "O", "O", "O", "O", "O", "O", "O", "O", "Al", "Ga", "Al", "Ga", "Ga", "Ga", "Ga", "Ga"], "cell": [[12.198, 0.0, 0.0], [0.0, 3.023, 0.0], [-1.403836, 0.0, 5.575273]], "positions": [[1.872026, 0.0, 0.615037], [7.889475, 1.5115, 0.640543], [5.740468, 0.0, 1.439993], [11.803346, 1.5115, 1.445406], [9.404457, -0.0, 2.392354], [3.403566, 1.5115, 2.472547], [1.389707, 0.0, 3.182919], [7.390598, 1.5115, 3.102726], [5.053696, 0.0, 4.13528], [-1.009182, 1.5115, 4.129867], [8.922138, 0.0, 4.960236], [2.904689, 1.5115, 4.93473], [7.572622, 0.0, 1.745354], [1.52675, 1.5115, 1.772659], [3.221542, 0.0, 3.829919], [9.267414, 1.5115, 3.802614], [10.7972, 0.0, 1.15188], [4.732119, 1.5115, 1.146121], [-0.003037, 0.0, 4.423393], [6.062045, 1.5115, 4.429152]]}}, {"material": "β-Al₁.₂₅In₀.₅Ga₀.₂₅O₃", "is_an_ordered_model_of_an_alloy": true, "strains_along_the_cell_vectors_in_the_plane_percent": [-1.14, -0.95], "principal_strains_in_the_plane_percent": [-1.14, -0.95], "strain_along_the_growth_percent": 1.22, "mean_bonds_A": {"In–O": 2.131, "Al–O": 1.964, "Al–O in tetrahedra": 1.778, "Ga–O in tetrahedra": 1.82}, "electronic_permittivity_r2scan": 3.32, "share_of_exact_exchange": 0.301, "orbitals_of_the_edges_r2scan": {"valence": {"O 2s": 0.005, "O 2p": 0.97, "Al 3p": 0.018}, "conduction": {"O 2s": 0.273, "O 2p": 0.118, "In 5s": 0.273, "In 5p": 0.022, "Al 3s": 0.167, "Al 3p": 0.009, "Ga 4s": 0.138}}, "gap_eV": {"r²SCAN": 3.295, "HSE06": 4.358, "dielectric-dependent hybrid": 5.599, "that hybrid with spin–orbit coupling": 5.601}, "structure_before_relaxing_A": {"symbols": ["O", "O", "O", "O", "O", "O", "O", "O", "O", "O", "O", "O", "In", "Al", "In", "Al", "Al", "Al", "Al", "Ga"], "cell": [[12.198, 0.0, 0.0], [0.0, 3.023, 0.0], [-1.310783, 0.0, 5.683507]], "positions": [[1.868484, 0.0, 0.625186], [7.967484, 1.5115, 0.625186], [5.713337, 0.0, 1.460661], [11.812337, 1.5115, 1.460661], [9.514934, 0.0, 2.483692], [3.415934, 1.5115, 2.483692], [1.372283, 0.0, 3.199814], [7.471283, 1.5115, 3.199814], [5.17388, 0.0, 4.222845], [-0.92512, 1.5115, 4.222845], [9.018733, 0.0, 5.058321], [2.919733, 1.5115, 5.058321], [7.639094, 0.0, 1.784621], [1.540094, 1.5115, 1.784621], [3.248123, 0.0, 3.898885], [9.347123, 1.5115, 3.898885], [10.83147, 0.0, 1.165119], [4.73247, 1.5115, 1.165119], [0.055748, 0.0, 4.518388], [6.154748, 1.5115, 4.518388]]}, "structure_after_relaxing_A": {"symbols": ["O", "O", "O", "O", "O", "O", "O", "O", "O", "O", "O", "O", "In", "Al", "In", "Al", "Al", "Al", "Al", "Ga"], "cell": [[12.198, 0.0, 0.0], [0.0, 3.023, 0.0], [-1.258554, 0.0, 5.716815]], "positions": [[1.676718, -0.0, 0.554334], [8.118768, 1.5115, 0.590465], [5.538029, -0.0, 1.427972], [11.772995, 1.5115, 1.428705], [9.743107, 0.0, 2.605493], [3.278909, 1.5115, 2.256817], [1.200038, -0.0, 3.111523], [7.693735, 1.5115, 3.438594], [5.331983, 0.0, 4.231071], [-0.824488, 1.5115, 4.282409], [9.269343, 0.0, 5.153418], [2.881458, 1.5115, 5.192693], [7.658507, -0.0, 1.921067], [1.398187, 1.5115, 1.681268], [3.235764, 0.0, 3.818696], [9.557508, 1.5115, 4.01821], [10.888746, 0.0, 1.192024], [4.643815, 1.5115, 1.127357], [0.045734, -0.0, 4.520563], [6.285599, 1.5115, 4.615477]]}}], "superlattice": {"thicknesses_A": {"β-Al₀.₅Ga₁.₅O₃": 13.9, "β-Al₁.₂₅In₀.₅Ga₀.₂₅O₃": 14.3}, "atoms_held": [1, 4, 7, 10, 13, 16, 19, 21, 23, 25, 26, 28, 31, 34, 37, 39, 41, 44, 46, 48, 51, 53, 54, 56, 58, 60, 63, 66, 69, 72, 75, 78, 80, 82, 85, 88, 91, 93, 95, 98], "structure_before_relaxing_A": {"symbols": ["O", "O", "O", "O", "O", "O", "O", "O", "O", "O", "O", "O", "O", "O", "O", "O", "O", "O", "O", "O", "O", "O", "O", "O", "O", "O", "O", "O", "O", "O", "Al", "Al", "Al", "Ga", "Ga", "Ga", "Al", "Al", "Ga", "Ga", "Ga", "Ga", "Ga", "Ga", "Ga", "Ga", "Ga", "Ga", "Ga", "Ga", "O", "O", "O", "O", "O", "O", "O", "O", "O", "O", "O", "O", "O", "O", "O", "O", "O", "O", "O", "O", "O", "O", "O", "O", "O", "O", "O", "O", "O", "O", "In", "In", "Al", "Al", "In", "In", "In", "Al", "Al", "Al", "Al", "Al", "Al", "Al", "Al", "Al", "Al", "Ga", "Ga", "Ga"], "cell": [[12.198, 0.0, 0.0], [0.0, 3.023, 0.0], [5.542025, 0.0, 28.23022]], "positions": [[1.872026, 0.0, 0.615037], [12.66619, 0.0, 6.19031], [11.262354, 0.0, 11.765583], [7.889475, 1.5115, 0.640543], [6.485639, 1.5115, 6.215816], [5.081803, 1.5115, 11.791089], [5.740468, 0.0, 1.439993], [4.336632, 0.0, 7.015266], [2.932796, 0.0, 12.590539], [11.803346, 1.5115, 1.445406], [10.39951, 1.5115, 7.020679], [8.995674, 1.5115, 12.595952], [9.404457, 0.0, 2.392354], [8.000621, 0.0, 7.967627], [6.596785, 0.0, 13.5429], [3.403566, 1.5115, 2.472547], [1.99973, 1.5115, 8.04782], [12.793894, 1.5115, 13.623093], [1.389707, 0.0, 3.182919], [12.183871, 0.0, 8.758192], [7.390598, 1.5115, 3.102726], [5.986762, 1.5115, 8.677999], [5.053696, 0.0, 4.13528], [3.64986, 0.0, 9.710553], [11.188818, 1.5115, 4.129867], [9.784982, 1.5115, 9.70514], [8.922138, 0.0, 4.960236], [7.518302, 0.0, 10.535509], [2.904689, 1.5115, 4.93473], [13.698853, 1.5115, 10.510003], [7.572622, 0.0, 1.745354], [6.168786, 0.0, 7.320627], [4.76495, 0.0, 12.8959], [1.52675, 1.5115, 1.772659], [12.320914, 1.5115, 7.347932], [10.917078, 1.5115, 12.923205], [3.221542, 0.0, 3.829919], [14.015706, 0.0, 9.405192], [9.267414, 1.5115, 3.802614], [7.863578, 1.5115, 9.377887], [10.7972, 0.0, 1.15188], [9.393364, 0.0, 6.727153], [7.989528, 0.0, 12.302426], [4.732119, 1.5115, 1.146121], [3.328283, 1.5115, 6.721394], [14.122447, 1.5115, 12.296667], [12.194963, 0.0, 4.423393], [10.791127, 0.0, 9.998666], [6.062045, 1.5115, 4.429152], [4.658209, 1.5115, 10.004425], [9.735851, 0.0, 17.350924], [8.477297, 0.0, 23.067739], [3.979901, 1.5115, 17.387055], [14.919347, 1.5115, 23.10387], [13.597162, 0.0, 18.224562], [12.338608, 0.0, 23.941377], [7.634128, 1.5115, 18.225295], [6.375574, 1.5115, 23.94211], [5.60424, 0.0, 19.402083], [16.543686, 0.0, 25.118898], [11.338042, 1.5115, 19.053407], [10.079488, 1.5115, 24.770222], [10.517725, 0.0, 14.191298], [9.259171, 0.0, 19.908113], [8.000617, 0.0, 25.624928], [4.813422, 1.5115, 14.518369], [15.752868, 1.5115, 20.235184], [14.494314, 1.5115, 25.951999], [14.64967, 0.0, 15.310846], [13.391116, 0.0, 21.027661], [12.132562, 0.0, 26.744476], [8.493199, 1.5115, 15.362184], [7.234645, 1.5115, 21.078999], [5.976091, 1.5115, 26.795814], [6.38903, 0.0, 16.233193], [5.130476, 0.0, 21.950008], [16.069922, 0.0, 27.666823], [12.199145, 1.5115, 16.272468], [10.940591, 1.5115, 21.989283], [9.682037, 1.5115, 27.706098], [15.71764, 0.0, 18.717657], [14.459086, 0.0, 24.434472], [9.45732, 1.5115, 18.477858], [8.198766, 1.5115, 24.194673], [12.553451, 0.0, 14.898471], [11.294897, 0.0, 20.615286], [10.036343, 0.0, 26.332101], [6.677195, 1.5115, 15.097985], [5.418641, 1.5115, 20.8148], [16.358087, 1.5115, 26.531615], [6.749879, 0.0, 17.988614], [5.491325, 0.0, 23.705429], [12.702948, 1.5115, 17.923947], [11.444394, 1.5115, 23.640762], [9.363421, 0.0, 15.600338], [8.104867, 0.0, 21.317153], [6.846313, 0.0, 27.033968], [3.405286, 1.5115, 15.695252], [14.344732, 1.5115, 21.412067], [13.086178, 1.5115, 27.128882]]}, "structure_after_relaxing_A": {"symbols": ["O", "O", "O", "O", "O", "O", "O", "O", "O", "O", "O", "O", "O", "O", "O", "O", "O", "O", "O", "O", "O", "O", "O", "O", "O", "O", "O", "O", "O", "O", "Al", "Al", "Al", "Ga", "Ga", "Ga", "Al", "Al", "Ga", "Ga", "Ga", "Ga", "Ga", "Ga", "Ga", "Ga", "Ga", "Ga", "Ga", "Ga", "O", "O", "O", "O", "O", "O", "O", "O", "O", "O", "O", "O", "O", "O", "O", "O", "O", "O", "O", "O", "O", "O", "O", "O", "O", "O", "O", "O", "O", "O", "In", "In", "Al", "Al", "In", "In", "In", "Al", "Al", "Al", "Al", "Al", "Al", "Al", "Al", "Al", "Al", "Ga", "Ga", "Ga"], "cell": [[12.198, 0.0, 0.0], [0.0, 3.023, 0.0], [5.542025, 0.0, 28.23022]], "positions": [[1.770701, 0.0, 0.502011], [12.66619, 0.0, 6.19031], [11.213631, 0.0, 11.762097], [7.956158, 1.5115, 0.722572], [6.485639, 1.5115, 6.215816], [5.145595, 1.5115, 11.822646], [5.791659, 0.0, 1.429429], [4.336632, 0.0, 7.015266], [3.02567, 0.0, 12.664586], [11.782141, 1.5115, 1.482671], [10.39951, 1.5115, 7.020679], [8.952022, 1.5115, 12.533826], [9.430311, 0.0, 2.414018], [8.000621, 0.0, 7.967627], [6.690491, 0.0, 13.653454], [3.380633, 1.5115, 2.462455], [1.99973, 1.5115, 8.04782], [12.798385, 1.5115, 13.464847], [1.381731, 0.0, 3.158151], [12.183871, 0.0, 8.758192], [7.402483, 1.5115, 3.128633], [5.986762, 1.5115, 8.677999], [5.048642, -0.0, 4.10735], [3.64986, 0.0, 9.710553], [11.191943, 1.5115, 4.159963], [9.784982, 1.5115, 9.70514], [8.922138, 0.0, 4.960236], [7.489358, 0.0, 10.525712], [2.904689, 1.5115, 4.93473], [13.734438, 1.5115, 10.514151], [7.610202, -0.0, 1.818478], [6.168786, 0.0, 7.320627], [4.891228, 0.0, 12.966591], [1.511977, 1.5115, 1.690946], [12.320914, 1.5115, 7.347932], [10.830049, 1.5115, 12.901249], [3.188861, 0.0, 3.824377], [14.015706, 0.0, 9.405192], [9.299038, 1.5115, 3.817959], [7.863578, 1.5115, 9.377887], [10.805433, 0.0, 1.128821], [9.393364, 0.0, 6.727153], [7.961373, 0.0, 12.298359], [4.759214, 1.5115, 1.21991], [3.328283, 1.5115, 6.721394], [14.230937, 1.5115, 12.271699], [12.194963, 0.0, 4.423393], [10.782551, 0.0, 9.995959], [6.062045, 1.5115, 4.429152], [4.675837, 1.5115, 10.026545], [9.70562, 0.0, 17.350803], [8.477297, 0.0, 23.067739], [4.045792, 1.5115, 17.389137], [14.919347, 1.5115, 23.10387], [13.597162, 0.0, 18.224562], [12.330888, 0.0, 23.928568], [7.634128, 1.5115, 18.225295], [6.376671, 1.5115, 23.957168], [5.60424, 0.0, 19.402083], [16.534426, 0.0, 25.097623], [11.338042, 1.5115, 19.053407], [10.087564, 1.5115, 24.784341], [10.583299, 0.0, 14.309756], [9.259171, 0.0, 19.908113], [8.015509, 0.0, 25.62331], [4.793359, 1.5115, 14.325046], [15.752868, 1.5115, 20.235184], [14.473759, 1.5115, 25.94643], [14.719364, 0.0, 15.43364], [13.391116, 0.0, 21.027661], [12.172218, -0.0, 26.738584], [8.437386, 1.5115, 15.312745], [7.234645, 1.5115, 21.078999], [5.960342, 1.5115, 26.804247], [6.336093, 0.0, 16.207883], [5.130476, 0.0, 21.950008], [16.006686, 0.0, 27.56433], [12.176881, 1.5115, 16.316695], [10.940591, 1.5115, 21.989283], [9.698928, 1.5115, 27.733913], [15.71764, 0.0, 18.717657], [14.421686, -0.0, 24.431896], [9.45732, 1.5115, 18.477858], [8.212305, 1.5115, 24.197993], [12.660228, 0.0, 14.995248], [11.294897, 0.0, 20.615286], [10.065708, 0.0, 26.36114], [6.592397, 1.5115, 15.060396], [5.418641, 1.5115, 20.8148], [16.347449, 1.5115, 26.451481], [6.731814, -0.0, 17.978844], [5.491325, 0.0, 23.705429], [12.713547, 1.5115, 17.944353], [11.444394, 1.5115, 23.640762], [9.326996, 0.0, 15.615089], [8.104867, 0.0, 21.317153], [6.854023, 0.0, 27.005568], [3.518437, 1.5115, 15.656679], [14.344732, 1.5115, 21.412067], [13.104756, 1.5115, 27.197642]]}}, "run_times": ["r²SCAN relaxation of a strained layer in the DFT code, 2 runs (20 atoms): 21 to 25 s each on 16 vCPUs (AMD EPYC).", "r²SCAN bands and permittivity of a strained layer in the DFT code, 2 runs (20 atoms): 61 to 120 s each on 16 vCPUs (AMD EPYC).", "r²SCAN, HSE06, dielectric-dependent hybrid and spin–orbit levels of a strained layer in the DFT code, 2 runs (20 atoms): 54 to 116 s each on 16 vCPUs (AMD EPYC, Intel Xeon).", "r²SCAN relaxation of the superlattice (100 atoms): 128 s on 16 vCPUs (Intel Xeon)."]}